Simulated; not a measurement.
{"formula": "Cu2MnV3(PO4)6", "space_group": "P1", "property": "relaxed structure and formation energy", "method": {"name": "r²SCAN+U (U = 1.7 eV on Mn and 1 eV on V)", "program": "dft", "known_error": "On oxides and halides with a U in our tests, it missed measured formation enthalpies by 0.03 eV per atom and volumes by 1% on average. Its competing phases and elements may have used any of our builds. Put on one zero, their energies agreed within 0.13 meV per atom in nine of ten, but about one magnetic run in fifty ended in another state."}, "notes": ["A learned potential took the relaxation's first steps, and DFT finished it. No distortion of lower symmetry was looked for, except any that an order of spins or orbitals brings, so the crystal may be unstable against one.", "The hull is built from a list of measured and predicted phases of these elements, in the same method. Most of those were relaxed by a learned potential and then loosely by DFT, which in a few left the potential's cell as it was.", "The energies of the metals with a U, and of O₂, F₂ and Cl₂, each have a shift that is fitted to measured formation enthalpies.", "The states at the Fermi level are averaged over about 0.1 eV.", "A label such as Cu1 counts that element's sites, in the structure's order.", "The formation energy is relative to fcc Cu, Mn's fitted energy, V's fitted energy, black P (measured enthalpies usually start from red P or else from white P, which lies higher) and O₂'s fitted energy.", "r²SCAN binds monovalent Cu in oxides too weakly against divalent Cu and the metal, by about 0.1 eV for each Cu atom in our test against measurement. So it makes Cu₂O unstable against CuO and Cu, though the real one is stable.", "r²SCAN+U can choose the wrong magnetic order, or give one to a crystal that really has none.", "With a U, an order of the d orbitals can distort a crystal far more than it really does."], "caution": "Some of these results are doubtful; see the notes after them.", "structure": {"cell": {"a": 8.279, "b": 8.381, "c": 8.492, "alpha": 118.15, "beta": 91.58, "gamma": 118.88}, "sites": [["Cu", "1a", 0, 0, 0], ["Cu", "1a", 0.4953, 0.9894, 0.492], ["Mn", "1a", 0.3598, 0.2814, 0.6411], ["V", "1a", 0.1391, 0.7085, 0.8537], ["V", "1a", 0.6401, 0.7093, 0.3538], ["V", "1a", 0.8564, 0.2805, 0.1359], ["P", "1a", 0.0412, 0.7789, 0.241], ["P", "1a", 0.2501, 0.5012, 0.4611], ["P", "1a", 0.4491, 0.2072, 0.9605], ["P", "1a", 0.5492, 0.7874, 0.0356], ["P", "1a", 0.7457, 0.4825, 0.5303], ["P", "1a", 0.9549, 0.1996, 0.7419], ["O", "1a", 0.0536, 0.815, 0.0775], ["O", "1a", 0.0884, 0.3373, 0.2666], ["O", "1a", 0.1134, 0.1704, 0.6825], ["O", "1a", 0.1933, 0.6238, 0.6217], ["O", "1a", 0.2363, 0.9362, 0.3998], ["O", "1a", 0.249, 0.0222, 0.9381], ["O", "1a", 0.3055, 0.3669, 0.4901], ["O", "1a", 0.379, 0.8079, 0.9953], ["O", "1a", 0.4175, 0.6803, 0.4434], ["O", "1a", 0.4439, 0.1872, 0.771], ["O", "1a", 0.4907, 0.424, 0.1225], ["O", "1a", 0.5229, 0.5835, 0.8796], ["O", "1a", 0.5581, 0.8087, 0.2268], ["O", "1a", 0.5814, 0.2998, 0.5429], ["O", "1a", 0.6072, 0.1724, 0.9987], ["O", "1a", 0.6848, 0.6135, 0.4976], ["O", "1a", 0.7484, 0.982, 0.0676], ["O", "1a", 0.7561, 0.0231, 0.5771], ["O", "1a", 0.8114, 0.3744, 0.3714], ["O", "1a", 0.8808, 0.8053, 0.3072], ["O", "1a", 0.9107, 0.655, 0.7229], ["O", "1a", 0.9345, 0.168, 0.9084], ["O", "1a", 0.9846, 0.5456, 0.1629], ["O", "1a", 0.9974, 0.4233, 0.8034]], "relaxed_in": "r²SCAN+U (U = 1.7 eV on Mn and 1 eV on V)", "before_relaxation": {"source": "a calculated one from the Materials Project", "space_group": "R3", "cell": {"a": 8.588, "c": 20.962}, "sites": [["Cu", "3a", 0, 0, 0], ["Cu", "3a", 0, 0, 0.5002], ["Mn", "3a", 0, 0, 0.1426], ["V", "3a", 0, 0, 0.3573], ["V", "3a", 0, 0, 0.6426], ["V", "3a", 0, 0, 0.8576], ["P", "9b", 0.0421, 0.6669, 0.9164], ["P", "9b", 0.0427, 0.376, 0.4159], ["O", "9b", 0.0066, 0.8045, 0.1887], ["O", "9b", 0.0217, 0.8382, 0.9205], ["O", "9b", 0.0249, 0.1859, 0.4197], ["O", "9b", 0.1445, 0.4736, 0.4772], ["O", "9b", 0.1461, 0.4766, 0.3558], ["O", "9b", 0.1456, 0.6726, 0.9774], ["O", "9b", 0.1687, 0.6848, 0.2487], ["O", "9b", 0.1703, 0.4772, 0.7433]]}}, "values": {"formation_energy_eV_per_atom": -2.266, "energy_above_hull_meV_per_atom": 39, "band_gap_eV": 0.0, "states_at_fermi_level_per_eV_per_atom": 0.25, "unenhanced_sommerfeld_coefficient_mJ_per_K2_per_mol_of_atoms": 0.6, "density_g_per_cm3": 3.5, "volume_Å3_per_atom": 11.93, "magnetic_order": "ferrimagnetic", "kind_of_order_is_decided_in_this_method": false, "net_moment_μB_per_formula_unit": 6.0, "dimensions_of_bonding": 3, "is_polar": true, "nearest_neighbours_Å": {"P–O": 1.49, "V–O": 1.83, "Mn–O": 1.87, "Cu–O": 2.02}, "neighbours": {"Cu1": "6 O at 2.08 to 2.42 Å", "Cu2": "6 O at 2.02 to 2.36 Å", "Mn": "6 O at 1.87 to 2.25 Å [MnO₆ octahedron, uneven bonds, angles 76 to 101°]", "V1, V2 and V3": "6 O at 1.83 to 2.05 Å [VO₆ octahedron, uneven bonds, angles 78 to 98°]", "P1, P2, P3, P4, P5 and P6": "4 O at 1.49 to 1.56 Å", "O1, O2, O9, O13, O17 and O22": "1 P at 1.54 to 1.56 Å, 1 V at 1.91 to 2.00 Å and 1 Cu at 2.13 to 2.35 Å", "O3, O7 and O12": "1 P at 1.49 to 1.51 Å and 1 Mn at 1.87 to 2.01 Å (P–O–Mn 150 to 152°)", "O4, O8, O11, O15, O16, O19, O20, O23 and O24": "1 P at 1.52 to 1.55 Å and 1 V at 1.83 to 1.92 Å (P–O–V 151 to 158°)", "O5": "1 P at 1.52 Å, 1 Cu at 2.02 Å and 1 Mn at 2.25 Å", "O6 and O18": "1 P at 1.55 to 1.56 Å, 1 V at 2.03 to 2.05 Å and 1 Cu at 2.08 to 2.10 Å", "O10 and O14": "1 P at 1.53 to 1.54 Å, 1 Mn at 1.91 to 2.00 Å and 1 Cu at 2.14 to 2.36 Å", "O21": "1 P at 1.54 Å, 1 V at 1.90 Å (P–O–V 139°) and 1 Cu at 2.42 Å"}, "shortest_distances_of_other_pairs_Å": {"Cu–V": 2.91, "Cu–Mn": 2.94}, "lowest_mixture_of_other_formulas": [{"formula": "CuMnP2O7", "space_group": "P2_1/c", "share_of_atoms": 0.306, "formation_energy_eV_per_atom": -2.191, "structure_is_by_analogy": true}, {"formula": "CuV2(P2O7)2", "space_group": "P2_1/c", "share_of_atoms": 0.292, "formation_energy_eV_per_atom": -2.378, "structure_is_by_analogy": true}, {"formula": "Cu(VO)2(PO4)2", "space_group": "P2_1/c", "share_of_atoms": 0.208, "formation_energy_eV_per_atom": -2.283, "structure_is_by_analogy": true}, {"formula": "VO(PO4)", "space_group": "P4/n", "share_of_atoms": 0.194, "formation_energy_eV_per_atom": -2.397, "structure_is_from": "the Materials Project"}], "energy_above_that_mixture_meV_per_atom": 39}, "notes_on_the_results": {"notes": ["The crystal's relaxation began in space group R3 with 36 atoms in the primitive cell, and didn't keep that symmetry.", "Through its 6 O, Cu1 shares faces with 2 V, and corners with 6 P. Through its 6 O, Cu2 shares faces with 1 Mn and 1 V, and corners with 6 P. Through its 6 O, Mn shares a face with 1 Cu, and corners with 6 P. Through its 6 O, each V shares a face with 1 Cu, and corners with 6 P. Through its 4 O, each P shares corners with 2 Cu, 1 Mn and 3 V.", "No other structure of this formula was found to lie lower.", "The magnetic order is undecided, since the lowest states are too close to rank with confidence.", "Occupations of the d shells' natural orbitals, out of 1 for each spin, with U = 1.7 eV on Mn and 1 eV on V: Mn, majority 0.99 × 3, 0.98, 0.39 and minority 0.22, 0.14, 0.09, 0.07, 0.06; V1, majority 0.99, 0.31 × 2, 0.25, 0.23 and minority 0.28, 0.25, 0.17 × 2, 0.10; V3, majority 0.98, 0.32, 0.30, 0.26, 0.24 and minority 0.28, 0.26, 0.18, 0.17, 0.10; V2, majority 0.98, 0.36, 0.31, 0.25, 0.23 and minority 0.27, 0.25, 0.16 × 2, 0.10.", "The electrons with a U may settle in several states, and this is the lowest that a search found in this cell. The orbitals with a U have less symmetry than the starting structure, and the atoms were free to follow.", "Its Fermi level lies about 0.1 eV above a gap of about 0.5 eV, with 1 electron between them for every 36 atoms.", "The crystal comes out as a metal with its U, which suits insulators: a U favours moments, and an order of charges or orbitals that would open a gap can be missed."]}, "run_times": {"relaxation_and_ground_state": ["The learned potential PET-OMat, first guess at the structure, which DFT may not use (36 atoms): 13 s on 4 vCPUs (AMD EPYC).", "r²SCAN+U single point (36 atoms, 3×3×3 k-mesh, spin-polarised): 61 s on 16 vCPUs (AMD EPYC).", "r²SCAN+U search for the lowest filling of the orbitals, 3 runs (36 atoms, spin-polarised, light settings): from 1.7 min (8 k-points) to 25 min (9 k-points) on 4 vCPUs (AMD EPYC), summing to 32 min.", "r²SCAN+U single point, 62 runs (spin-polarised): from 26 s (36 atoms, 3×3×3 k-mesh, light settings) to 7.9 min (72 atoms, 108 k-points) on 16 vCPUs (AMD EPYC), summing to 84 min.", "r²SCAN+U relaxation, 6 runs (spin-polarised): from 6.5 min (36 atoms, 5×5×5 k-mesh, 13 steps) to 17 min (72 atoms, 60 k-points, 11 steps) on 16 vCPUs (AMD EPYC), summing to 58 min.", "r²SCAN+U single point with band energies, 2 runs (36 atoms, 6×6×6 k-mesh, spin-polarised): 3.4 min (bands at 22 k-points) and 5.2 min (bands at 260 k-points) on 16 vCPUs (AMD EPYC).", "Together these used 43 vCPU-hours."]}}